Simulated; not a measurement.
{"formula": "MoC3OS2Cl7", "space_group": "Pc", "property": "a calculation that gave no result", "of": {"calculation": "magnetocrystalline anisotropy", "settings": {"functional": "r2SCAN", "self-consistent": false}}, "method": {"name": "magnetocrystalline anisotropy, for the crystal as relaxed in r²SCAN+U+rVV10 (U = 2.7 eV on Mo)", "program": "dft"}, "notes": ["The remaining notes are on the crystal's structure and ground state.", "r²SCAN+U+rVV10 can choose the wrong magnetic order, or give one to a crystal that really has none.", "A U can give moments to a compound with one d electron that really has none, as it does the metal SrVO₃, and VO₂, whose ions really pair."], "caution": "The crystal's structure or ground state is in some doubt; see the notes after the results.", "structure": {"cell": {"a": 8.227, "b": 9.825, "c": 8.111, "beta": 108.6}, "sites": [["Mo", "2a", 0, 0.2311, 0], ["C", "2a", 0.3794, 0.3147, 0.6447], ["C", "2a", 0.5205, 0.3414, 0.5901], ["C", "2a", 0.5885, 0.2274, 0.5338], ["O", "2a", 0.976, 0.3606, 0.8649], ["S", "2a", 0.3149, 0.1504, 0.642], ["S", "2a", 0.498, 0.074, 0.5475], ["Cl", "2a", 0.0367, 0.3264, 0.2758], ["Cl", "2a", 0.2655, 0.4343, 0.7068], ["Cl", "2a", 0.3021, 0.1911, 0.1035], ["Cl", "2a", 0.6033, 0.4997, 0.5924], ["Cl", "2a", 0.7162, 0.1851, 0.9919], ["Cl", "2a", 0.7496, 0.2327, 0.4495], ["Cl", "2a", 0.9839, 0.0349, 0.8289]], "relaxed_in": "r²SCAN+U+rVV10 (U = 2.7 eV on Mo)", "starting_structure": "a measured one from the Crystallography Open Database"}, "ground_state": {"method": "r²SCAN+U+rVV10", "program": "dft", "energy_above_hull_meV_per_atom": 121, "magnetic_order": "ferromagnetic", "kind_of_order_is_decided_in_this_method": false}, "notes_on_the_results": {"notes": ["The anisotropy is not settled, since second variation couldn't be solved, and self-consistent runs alone aren't made for an order of so low a symmetry. The finest k-mesh has 20 points, with a smearing of 0.05 eV.", "The remaining notes are on the crystal's structure and ground state.", "Its volume ends 5% smaller than in the measured structure from which it began. The calculation leaves out thermal and zero-point expansion.", "The magnetic order is undecided, since the lowest states are too close to rank with confidence.", "The gap in r²SCAN+U+rVV10 may be too narrow, but a U on Mo or W can also open a gap in a crystal that is really a metal."]}, "run_times": {"this_calculation": ["r²SCAN single point with force-theorem magnetic anisotropy, stopped by an error (28 atoms, 20 k-points, spin-polarised): 3.6 min on 16 vCPUs (Intel Xeon).", "r²SCAN single point (28 atoms, 20 k-points, spin-polarised): 52 s on 16 vCPUs (Intel Xeon).", "pymatgen, Ewald sums of magnetic dipoles: 1 s on 4 vCPUs (AMD EPYC).", "Together these used 72 vCPU-minutes."]}}